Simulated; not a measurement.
{"formula": "Ba2TiVS6", "space_group": "P-3m1", "property": "effective masses", "method": {"name": "r²SCAN without spin–orbit coupling or phonons, as the bare bands' conductivity masses, averaged over each edge's carriers at 300 K", "program": "The DFT code and BoltzTraP2 26.3.1", "known_error": "We have no test on magnets, whose masses depend strongly on the functional."}, "notes": ["A carrier's mass is the harmonic mean over directions.", "The distance to the next band is the least at one k-point, among the states within 0.1 eV of the edge.", "The masses are averaged over magnetic domains.", "The moments are held in their order, which a real crystal may have lost at 300 K. Another order, even of nearly the same energy, can halve or double a heavy mass.", "The remaining notes are on the crystal's structure and ground state.", "r²SCAN can choose the wrong magnetic order, or give one to a crystal that really has none."], "caution": "Some of these results are doubtful; see the notes after them.", "values": {"electron_mass_mₑ": 2.7, "electron_masses_by_direction_mₑ": {"in the ab plane": 2.0, "along c": 6.6}, "electron_density_of_states_mass_mₑ": 3.7, "effective_density_of_conduction_states_at_300_K_per_cm3": 1.8e+20, "distance_to_the_next_conduction_band_of_its_spin_eV": 0.09, "hole_mass_mₑ": 1.2, "hole_masses_by_direction_mₑ": {"in the ab plane": 2.0, "along c": 0.62}, "hole_density_of_states_mass_mₑ": 2.3, "effective_density_of_valence_states_at_300_K_per_cm3": 8.6e+19, "distance_to_the_next_valence_band_of_its_spin_eV": 0.24}, "structure": {"cell": {"a": 6.783, "c": 5.685}, "sites": [["Ba", "2d", "1/3", "2/3", 0.2565], ["Ti", "1a", 0, 0, 0], ["V", "1b", 0, 0, 0.5], ["S", "6i", 0.1647, 0.8353, 0.7437]], "relaxed_in": "r²SCAN", "starting_structure": "a calculated one from the Materials Project"}, "ground_state": {"method": "r²SCAN", "program": "dft", "energy_above_hull_meV_per_atom": 28, "magnetic_order": "antiferromagnetic", "kind_of_order_is_decided_in_this_method": false}, "notes_on_the_results": {"notes": ["The gap of these bands, 0.25 eV, is well under HSE06's, 1.03, but HSE06 can overstate the gaps of such compounds, so either may be the nearer.", "The real crystal may be a metal, without these band edges.", "The magnetic cell is twice as large as the crystal's primitive cell. That folds the bands, so the next band can be the same one, brought from another wavevector.", "The remaining notes are on the crystal's structure and ground state.", "The magnetic order is undecided, since the states that were compared may fill their orbitals differently.", "Calculated moments can open a gap as narrow as this crystal's in one that is really a metal, as r²SCAN's do in TaSe₂, though a real gap may also be wider."]}, "run_times": {"this_property": ["r²SCAN single point with band energies, 5 runs (20 atoms, 96 k-points, spin-polarised): from 31 s (bands at 43 k-points) to 67 s (bands at 320 k-points) on 16 vCPUs (AMD EPYC), summing to 4.8 min.", "BoltzTraP2, band interpolation and Boltzmann transport (20 atoms, 16 bands, 557 irreducible k-points): 7 s on 4 vCPUs (AMD EPYC).", "Together these used 78 vCPU-minutes."]}}